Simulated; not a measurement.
{"conductor": "Cu (fcc)", "boundary": "Σ9 (5 5 11)/(1 1 13)[1-10] asymmetric tilt boundary", "disorientation_deg": 38.9, "series": ["The resistance of grain boundaries in Cu (fcc): the misorientation of the (114) twin, on other planes through [1-10]", "The resistance of the Σ9 (5 5 11)/(1 1 13)[1-10] asymmetric tilt boundary in cubic conductors"], "method": "Landauer transmission at zero bias between two semi-infinite perfect crystals, from plane-wave PAW DFT in our DFT code, in r²SCAN, PBEsol and LAK (the meta-GGA of Lebeda, Aschebrock and Kümmel), all on one structure. The junction's potential comes from a slab of 203 atoms, with about 15 Å or more of each crystal, k-points that span 38 Å or more, a Gaussian smearing of 0.1 eV and no search for lower electronic states. In r²SCAN and PBEsol the program then solved that slab again with Fermi–Dirac occupations at 300 K, on k-points that it chose for an error of 1% in the resistance (465 inequivalent ones in r²SCAN, where the table of runs counts the first run's). Each crystal's potential comes from a bulk run of its own. The plane waves fade out smoothly around 450 eV in r²SCAN, 360 eV in PBEsol and 570 eV in LAK. The conductance per area, G, is averaged over the electrons' energies at 300 K, with the atoms at rest, and is summed over 883 inequivalent k-points in r²SCAN, which the program refined. With G₁ and G₂ the perfect crystals' ballistic conductances, the specific resistance is 1/G − (1/G₁ + 1/G₂)/2, a formula that takes the arriving electrons' directions to be randomised. 1 fΩ m² is 10⁻¹⁵ Ω m². In LAK we left out the program's second self-consistent run, at 300 K and on refined k-points.", "structure_found_by": "The clean boundary is flat, ordered and at 0 K. 1,751 trials on interatomic potentials, ranked by the learned potential PET-MAD, proposed its forms. r²SCAN relaxed the best in a periodic bicrystal, whose boundaries are about 13 Å apart, and this is the lowest that ended soundly, or the simplest that ties with it. It was then set between two perfect crystals at r²SCAN's lattice, which were held at the offset of that bicrystal's grains, and r²SCAN relaxed the 26 Å between them again, in a slab with about 7 Å or more of each.", "tests": "On 15 ordered grain boundaries in 11 conductors, 25 Å of each crystal in the slab changed the resistance by at most 0.5%. Relaxing a region about 10 Å thicker around each of those boundaries changed its resistance by at most 2%. As a second code, SIESTA with TBtrans repeated 200 of our smaller ordered boundaries in PBEsol, on the same structures and by the same formula. Of those, 95 had a guest, and 183 were drawn at random. It gave no result on 2 more. Our DFT code's whole resistance differed from SIESTA's by a median 1.3%, and by at most 20%.", "lab_check": "This method missed its lab check. As a share of what measured polycrystals show for each boundary crossed, which is itself uncertain by up to twofold, the median resistance of clean coincidence boundaries was about 90% in Al, 20% in Cu and 20% in Ni. Against less certain measurements it was about 50% in Au and 80% in Mo. Aluminium's coherent twin resisted 9 times as much as in its one measurement, in each of two programs. Earlier studies by this method missed too, as real boundaries in bulk metals resisted more than the calculated ones.", "doubts": ["Some of these results are doubtful; see the notes after them."], "results": {"r²SCAN": {"specific_resistance_fOhm_m2": 0.124, "conductance_per_fOhm_m2": 0.985, "perfect_crystal's_ballistic_conductance_per_fOhm_m2": {"lower grain": 1.13, "upper grain": 1.11}, "percent_of_channels_reflected": {"lower grain": 12.9, "upper grain": 11.6}, "percent_that_must_reflect_for_want_of_a_channel_at_the_same_wavevector_of_this_cell": {"lower grain": 5.0, "upper grain": 4.0}, "program's_estimate_of_the_k_sum's_error_in_the_conductance_percent": 0.3}, "PBEsol": {"specific_resistance_fOhm_m2": 0.124, "conductance_per_fOhm_m2": 0.9875, "perfect_crystal's_ballistic_conductance_per_fOhm_m2": {"lower grain": 1.13, "upper grain": 1.12}, "percent_of_channels_reflected": {"lower grain": 12.8, "upper grain": 11.6}, "percent_that_must_reflect_for_want_of_a_channel_at_the_same_wavevector_of_this_cell": {"lower grain": 5.0, "upper grain": 4.0}, "program's_estimate_of_the_k_sum's_error_in_the_conductance_percent": 0.3}, "LAK": {"specific_resistance_fOhm_m2": 0.128, "conductance_per_fOhm_m2": 0.9798, "perfect_crystal's_ballistic_conductance_per_fOhm_m2": {"lower grain": 1.13, "upper grain": 1.11}, "percent_of_channels_reflected": {"lower grain": 13.2, "upper grain": 11.8}, "percent_that_must_reflect_for_want_of_a_channel_at_the_same_wavevector_of_this_cell": {"lower grain": 5.0, "upper grain": 4.0}, "program's_estimate_of_the_k_sum's_error_in_the_conductance_percent": 0.3}}, "range_across_methods_as_percent_of_their_mean": 3.3, "resistivity_that_one_such_boundary_across_a_line_every_10_nm_would_add_uOhm_cm": {"r²SCAN": 1.24, "PBEsol": 1.24, "LAK": 1.28}, "the_boundary": {"about": "In r²SCAN, for the clean boundary in the periodic bicrystal. A bond joins atoms within 3.05 Å. An atom is disturbed if its neighbours lie, as a root mean square, over a tenth of the shortest bond from their places in either grain. The grains are distorted even in their middles, so the bicrystal's two boundaries interact. ", "lattice_constants_A": [3.576, 3.576, 3.576], "energy_J_m2": 0.684, "excess_volume_A3_per_A2": 0.15, "repeat's_area_A2": 41.8, "the_boundary's_plane_is": "no mirror or glide plane", "disturbed_atoms_per_nm2": 45.5, "net_bonds_missing_per_nm2": 12.0, "shortest_distances_A": {"bicrystal": {"Cu–Cu": 2.34}, "bulk": {"Cu–Cu": 2.53}}}, "its_electrons": {"method": "r²SCAN", "percent_reflected_at_0.15_eV_below_the_Fermi_level_at_it_and_0.15_eV_above": [11, 12, 13], "least_and_most_Bader_charge_e": {"between_the_crystals": {"Cu": [-0.04, 0.04]}, "in_the_lower_crystal": {"Cu": 0.0}}}, "structure": {"repeat_in_the_plane_A": [[2.5284, 0.0, 0.0], [1.2642, 16.5314, 0.0]], "lower_crystal": {"fills_the_heights_below_A": 0.369, "vectors_A": [[-2.5284, 0.0, 0.0], [1.2642, -16.5314, 0.0], [0.0, -6.1872, 0.2734]], "atoms_A": [["Cu", 1.264, 0.0, 6.521]]}, "atoms_between_A": [["Cu", 1.264, 3.863, 0.493], ["Cu", 2.528, 14.212, 0.79], ["Cu", 2.528, 8.026, 1.046], ["Cu", 2.528, 1.83, 1.321], ["Cu", 1.264, 12.189, 1.611], ["Cu", 1.264, 5.993, 1.859], ["Cu", 2.528, 16.334, 2.154], ["Cu", 2.528, 10.163, 2.415], ["Cu", 2.528, 3.959, 2.669], ["Cu", 1.264, 14.314, 2.995], ["Cu", 1.264, 8.129, 3.22], ["Cu", 1.264, 1.926, 3.502], ["Cu", 2.528, 12.294, 3.812], ["Cu", 2.528, 6.093, 4.034], ["Cu", 1.264, 16.432, 4.357], ["Cu", 1.264, 10.265, 4.596], ["Cu", 1.264, 4.056, 4.841], ["Cu", 2.528, 14.418, 5.207], ["Cu", 2.528, 8.226, 5.391], ["Cu", 2.528, 2.02, 5.683], ["Cu", 1.264, 12.403, 6.015], ["Cu", 1.264, 6.188, 6.211], ["Cu", 1.264, -0.001, 6.574], ["Cu", 2.528, 10.369, 6.765], ["Cu", 2.528, 4.151, 7.007], ["Cu", 1.264, 14.53, 7.432], ["Cu", 1.264, 8.328, 7.554], ["Cu", 1.264, 2.113, 7.861], ["Cu", 2.528, 12.516, 8.215], ["Cu", 2.528, 6.296, 8.387], ["Cu", 2.528, 0.1, 8.817], ["Cu", 1.264, 10.474, 8.915], ["Cu", 1.264, 4.262, 9.152], ["Cu", 2.528, 14.633, 9.669], ["Cu", 2.528, 8.436, 9.712], ["Cu", 2.528, 2.22, 10.025], ["Cu", 1.264, 12.584, 10.416], ["Cu", 1.264, 6.445, 10.576], ["Cu", 2.528, 10.524, 11.061], ["Cu", 1.264, 0.209, 11.124], ["Cu", 2.528, 4.486, 11.265], ["Cu", 1.264, 14.638, 11.899], ["Cu", 1.264, 8.468, 11.9], ["Cu", 1.264, 2.521, 12.106], ["Cu", 2.528, 12.455, 12.632], ["Cu", 2.528, 6.537, 12.907], ["Cu", 2.528, 9.919, 13.388], ["Cu", 2.528, 4.151, 13.614], ["Cu", 2.528, 16.013, 13.658], ["Cu", 2.528, 1.635, 13.961], ["Cu", 1.264, 13.882, 14.299], ["Cu", 1.264, 8.185, 14.584], ["Cu", 1.264, 11.463, 14.649], ["Cu", 1.264, 5.786, 15.04], ["Cu", 1.264, 3.289, 15.529], ["Cu", 1.264, 0.862, 15.882], ["Cu", 2.528, 15.038, 16.078], ["Cu", 2.528, 9.889, 16.2], ["Cu", 2.528, 12.626, 16.313], ["Cu", 2.528, 7.365, 16.625], ["Cu", 2.528, 4.865, 17.036], ["Cu", 2.528, 2.363, 17.468], ["Cu", 1.264, 16.404, 17.779], ["Cu", 1.264, 11.332, 18.027], ["Cu", 1.264, 13.929, 17.985], ["Cu", 1.264, 8.865, 18.239], ["Cu", 1.264, 6.371, 18.615], ["Cu", 1.264, 3.871, 19.004], ["Cu", 1.264, 1.337, 19.368], ["Cu", 2.528, 15.328, 19.64], ["Cu", 2.528, 12.769, 19.783], ["Cu", 2.528, 10.286, 19.971], ["Cu", 2.528, 7.824, 20.245], ["Cu", 2.528, 5.336, 20.59], ["Cu", 2.528, 2.816, 20.928], ["Cu", 2.528, 0.26, 21.236], ["Cu", 1.264, 14.226, 21.47], ["Cu", 1.264, 11.721, 21.685], ["Cu", 1.264, 9.246, 21.932], ["Cu", 1.264, 6.771, 22.219], ["Cu", 1.264, 4.266, 22.528], ["Cu", 1.264, 1.731, 22.825], ["Cu", 2.528, 15.707, 23.099], ["Cu", 2.528, 13.18, 23.358], ["Cu", 2.528, 10.684, 23.61], ["Cu", 2.528, 8.197, 23.88], ["Cu", 2.528, 5.7, 24.16], ["Cu", 2.528, 3.182, 24.444], ["Cu", 2.528, 0.65, 24.72], ["Cu", 1.264, 14.653, 24.996], ["Cu", 1.264, 12.14, 25.268], ["Cu", 1.264, 9.637, 25.534], ["Cu", 1.264, 7.133, 25.809]], "upper_crystal": {"fills_the_heights_above_A": 25.946, "vectors_A": [[2.5284, 0.0, 0.0], [-1.2642, 16.5314, 0.0], [0.0, -2.5135, 0.2734]], "atoms_A": [["Cu", 1.264, -3.697, 19.794]]}}, "notes_on_the_results": {"doubts": ["The bicrystal in which it was searched was distorted even in its grains' middles, so thicker grains may have another form."]}, "run_times": ["r²SCAN relaxation between two leads, in our DFT code (145 atoms): 32 s on one H200.", "r²SCAN transmission in our DFT code (203 atoms): 4,861 s on one H200.", "PBEsol transmission in our DFT code (203 atoms): 3,253 s on one H200.", "transmission in our DFT code, with no result as it passed its time limit: 7,204 s on one H200.", "LAK transmission in our DFT code, in which at least one calculation stopped for want of memory (203 atoms): 517 s on 32 vCPUs (AMD EPYC).", "LAK transmission in our DFT code (203 atoms): 363 s on one H200."]}